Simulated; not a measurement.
{"formula": "Ba2Pt6SnAs", "space_group": "C2/m", "property": "optical response and colour of a metal", "method": {"name": "r²SCAN", "program": "dft", "known_error": "In our tests on 21 metals, its reflectance near 633 nm missed the measured one by 4 percentage points in the median, but by 19 to 28 in copper, TiN and AuAl₂, and in an earlier test by 38 in VN."}, "notes": ["The spectrum is that of independent particles, without local fields or spin–orbit coupling. The free electrons' damping isn't calculated, but taken as 0.1 eV. The transitions between bands are smeared by 0.1 eV, and their lifetimes, which would smooth peaks and dips, are left out.", "A reflectance is a flat surface's at normal incidence, and the colour is that of its mirror reflection in daylight. They and ε are means over polarisations. The film is free-standing and has that mean ε, and the sunlight is AM1.5G. The sphere is far smaller than the wavelength, and a value for a range is a mean over photon energy.", "The lowest plasmon is taken as the first energy at which ε₁ rises through zero with an ε₂ under 2, or under 5 if that zero is sharp. The strongest peak of energy loss can lie far higher. Over 8 eV ε₁ often grazes zero, so the plasmon can be many eV wide, and another zero could have counted. Its energy hasn't been tested against measurement."], "values": {"unscreened_plasma_energy_of_free_electrons_eV": 3.29, "least_unscreened_plasma_energy_over_polarisations_eV": 2.51, "polarisation_of_plasmon_and_onset": "in the direction in which the crystal conducts best", "lowest_plasmon_eV": 11.41, "interband_onset_eV": null, "reflectance_percent": {"450 nm": 52, "550 nm": 54, "633 nm": 54, "650 nm": 54}, "permittivity_at_633_nm": {"ε1": 0.56, "ε2": 20}, "interband_ε2": {"0.5 eV": 42, "0.75 eV": 31, "1 eV": 28, "1.25 eV": 23, "1.5 eV": 22, "2 eV": 20, "3 eV": 10, "5 eV": 5.5}, "colour_CIELAB": {"L*": 78, "a*": -1, "b*": 2, "C*": 2}, "sunlight_absorbed_by_an_opaque_piece_percent": 45, "daylight_through_a_10_nm_film_percent": 24, "width_of_hyperbolic_range_eV": 0.0, "absorption_of_a_small_sphere_in_water_um2_per_um3": {"400 to 700 nm": 18, "700 to 1350 nm": 5.6}, "mean_interband_ε2_from_800_to_2500_nm": 28}, "structure": {"cell": {"a": 12.423, "b": 5.686, "c": 8.467, "beta": 129.7}, "sites": [["Ba", "4i", 0.2497, 0, 0.8057], ["Pt", "4i", 0.2514, 0, 0.3736], ["Pt", "8j", 0.0361, 0.2492, 0.2961], ["Sn", "2a", 0, 0, 0], ["As", "2d", 0, 0.5, 0.5]], "relaxed_in": "r²SCAN", "starting_structure": "a calculated one from the Alexandria database"}, "ground_state": {"method": "r²SCAN", "program": "dft", "energy_above_hull_meV_per_atom": 56, "magnetic_order": "none"}, "notes_on_the_results": {"notes": ["The free electrons' plasma energy is 3.29 eV (3.7 along b, 3.5 at 3° from a and 2.5 nearly perpendicular to the ab plane). The plasmon is given for light polarised in the direction in which the crystal conducts best. That polarisation's ε₁ first rises through zero at 1.02 eV, but with an ε₂ of 27 that is too damped to count as a plasmon. The lowest zero that is sharp, or has little loss, is the plasmon at 11.41 eV.", "For light polarised in the direction in which the crystal conducts best, the ε₂ of the transitions between bands is already over 1 at 0.3 eV, the lowest energy that is looked at, so no onset is given. A clear window, in which it stays under 1 just above the plasmon, is looked for only where the plasmon lies under 5 eV.", "At 633 nm, by axis, ε is −1.5 + 20i at 21° from c, −1.1 + 18i along b and 4.3 + 21i at 61° from a. Depending on the polarisation, the reflectance runs from 52 to 55%, a contrast of 3 points.", "The absorption of a small sphere of it in water has no strong, clear peak between 0.5 and 5 eV, but rises to 66 μm² per μm³ by 5 eV. The sphere's plasmon needs ε₁ near −3.5 and a small ε₂.", "From 4.36 eV to 5.44 eV, ε₁ is negative for one polarisation and positive for another, and that is the widest of several such stretches. But to count as hyperbolic it has to be larger in size than ε₂ in both, and no such range is 0.05 eV wide. Within that stretch it comes nearest at 5.20 eV, where ε is −0.39 + 5.0i along b and 0.77 + 5.4i perpendicular to the bc plane."]}, "run_times": {"this_property": ["r²SCAN single point with independent-particle optics (10 atoms, 288 k-points, 144-point k-mesh for the optics, 185 bands, k·p interpolation between the k-points): 47 s on 16 vCPUs (AMD EPYC)."]}}